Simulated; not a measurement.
{"formula": "CoRu2B2", "space_group": "P4/mbm", "property": "orbital make-up of the electronic states", "method": {"name": "r²SCAN, with Löwdin's projections of the states", "program": "our DFT code", "known_error": "In our tests on 61 crystals, our DFT code and VASP agreed within 0.05 eV on a centre and 1 point on a share nine times in ten, but another choice of orbitals often changes a share by 10 to 60% of itself, and typically moves a centre by 0.1 eV, or by 0.3 for an early metal's d and 0.7 for a metal's p."}, "notes": ["Our DFT code projects the states on free atoms' orbitals, made orthogonal by Löwdin's method, and our own script averages over energy, so counts and shares are approximate.", "A shell's centre is the mean energy of the middle 80% of its filled states, over all its element's atoms, and its marks are the means around their 10% and 90% points. Its count includes its share of the bonds, so a formally empty shell has one too.", "Energies are from the Fermi level, and states are counted down to −12 eV, or −17 for B 2p. A shell may have gaps between its marks, so its centre is a mean and needn't be a level. Weight in a distant band can pull a mark far out, and the centre too.", "Densities of states are of both spins, and are converged to about 5%, except beside narrow peaks and in dips. Those at the Fermi level are averaged over about 0.1 eV, so beside a steep edge they take in its tail.", "The rest of the states lies in shells that aren't named, such as most elements' outer s, or in no orbital, as between the atoms. Most metals' empty p shells aren't projected on, so their neighbours' counts and shares take in part of that weight.", "The remaining notes are on the crystal's structure and ground state.", "r²SCAN puts the magnetic metals Cr, Fe and Co too low in energy beside many of their compounds, so one that has been made can seem unstable, most of all where that element is among its competing phases.", "r²SCAN can give a metal moments that are too large, or that the real one lacks, and can choose the wrong order."], "values": {"filled_shells": {"Co 3d": {"electrons_per_atom": 7.7, "centre_eV": -2.55, "lower_mark_eV": -5.3, "upper_mark_eV": -0.7}, "Ru 4d": {"electrons_per_atom": 7.1, "centre_eV": -3.67, "lower_mark_eV": -7.0, "upper_mark_eV": -0.8}, "B 2p": {"electrons_per_atom": 2.5, "centre_eV": -5.34, "lower_mark_eV": -8.9, "upper_mark_eV": -2.3}}, "states_at_the_fermi_level_per_eV_per_atom": 0.52, "mean_states_per_eV_per_atom_in_ranges_from_the_fermi_level": {"−1.5 to 0 eV": 0.77, "−0.3 to 0 eV": 0.47, "0 to 0.3 eV": 0.59, "0 to 1.5 eV": 0.67}, "shares_at_the_fermi_level_percent": {"Ru 4d": 55, "Co 3d": 34, "B 2p": 7, "the rest": 4}, "states_at_the_fermi_level_per_eV_per_atom_of_its_element": {"Co 3d": 0.88, "Ru 4d": 0.72, "B 2p": 0.087}}, "structure": {"cell": {"a": 5.317, "c": 3.405}, "sites": [["Co", "2a", 0, 0, 0], ["Ru", "4h", 0.1784, 0.6784, 0.5], ["B", "4g", 0.3767, 0.8767, 0]], "relaxed_in": "r²SCAN", "starting_structure": "a calculated one from the Alexandria database"}, "ground_state": {"method": "r²SCAN", "program": "our DFT code", "energy_above_hull_meV_per_atom": 103, "magnetic_order": "antiferromagnetic"}, "notes_on_the_results": {"notes": ["Within 1.5 eV of the Fermi level the density of states, per eV and atom and averaged over about 0.1 eV, is highest (1.10) at the lower end of that range. Within 1.5 eV of the Fermi level it is lowest (0.46) at −0.20 eV."]}, "run_times": {"this_property": ["Our DFT code, r²SCAN single point with density of states (20 atoms, 245 k-points, 1,690-point k-mesh for the density of states, spin-polarised): 28 s on 16 vCPUs (AMD EPYC)."]}}